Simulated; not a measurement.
{"film": "amorphous InGaZnO₄ (cooled at 270 K/ps)", "defect": "one added H", "method": "Plane-wave PAW DFT in VASP 6.6.1, with the potentials In_d, Ga_d_GW, Zn, O and H, at 450 eV, in a periodic amorphous cell of about 72 metal atoms, made self-consistent at the one k-point (¼, ¼, ¼). Each run begins with a rough one in PBEsol, which in a charged cell gives a BRMIX warning, as it starts from neutral atoms. Every run is a single point at a structure that r²SCAN relaxed in our DFT code, in a cell that a learned potential had quenched. A defect's structure is a minimum from a search about one site. It needn't be the lowest there, nor its charge the stable one. The cell has one defect for about 100 O, and a uniform background cancels any charge. Its O are matched to the perfect film's by the least movement, which also names any vacant site, and a distance from the defect is from the nearest of that site and its H. r²SCAN and LAK are meta-GGAs, and HSE06 is a screened hybrid. A shift is a core electron's binding energy, as XPS sees it, less its element's mean in the perfect cell. An initial-state shift has no hole, and is that of the depth of r²SCAN's 1s level, for the metals too. A shift with the hole comes from the cost in total energy of taking an electron from one atom's O 1s, In 3d, Ga 2p or Zn 2p shell and out of the cell, while the valence electrons relax, without spin, and the atoms and the other core electrons are held. That cost less the 1s level's depth is set against its mean over eight O, or two atoms of that metal, drawn at random from the perfect cell, and the difference is added to the initial-state shift. A defect's cell is aligned with the perfect one on the levels of the half of the atoms that lie furthest from the defect. The atoms described are any hydroxyl's O, the nearest metal to any H on metal and, where electrons are trapped, the nearby metal or pair of metals whose spheres gain most s electrons in r²SCAN. Beside an H, those must also match the metals that hold the electrons in our DFT code. If that leaves no O or no metal, the most changed one is added, which is that within 4 Å whose 1s level the defect moves most, up or down. In, Ga and Zn count as bonded to O within 2.65, 2.35 and 2.5 Å, and to H within 2.45, 2.2 and 2.25, and H to O within 1.3.", "film's_making": "The film is modelled by 8 cubic, periodic and stoichiometric cells of 168 atoms, with no surface and no hydrogen of their own. A learned potential cooled each from a melt, at 270 K/ps from 1,900 to 700 K, at no pressure. r²SCAN relaxed the cells to zero pressure, though a cube keeps a shear stress of about 1 GPa, and aged them: it put a vacancy (neutral, and +2) or a proton at each O, or a hydride beside each metal atom, relaxed, undid that and relaxed again, and kept any form that was over 0.04 eV lower with no O–O or metal–metal bond. A wider search can still find lower ones. A sputtered or ALD film isn't made so, and its structure may differ.", "known_errors": "An initial-state shift can have the wrong sign beside a defect: in our first 450 or so defects, r²SCAN's hole added 0.4 to 1.0 eV at a hydroxyl, and took 0.3 to 1.0 eV from a metal with trapped electrons, 0.2 ± 0.1 from a hydride's metal and 0.1 ± 0.2 from an O beside a vacancy. Beside a charged defect that was alone, with no free carriers, the shifts would be roughly 0.2 eV higher for each positive charge and lower for each negative one, which can be 100% of them, and that isn't added. The few drawn atoms leave the zero of the shifts with a hole unsure by about 0.04 eV, or 8% of a shift of 0.5 eV. In five defects' cells, a cutoff of 600 eV or four k-points moved r²SCAN's shifts by at most 0.01 eV, or 2% of their mean size. Between gases, such shifts were within about 5% of those of PySCF with all electrons, though each metal had only two or three gases. No larger cell was tried, and no second code has repeated a film.", "lab_check": "Against hydroxyls' measured O 1s shifts in eight crystalline hydroxides and oxyhydroxides, r²SCAN's were 14% (0.16 eV) off on average, mostly too small, which passes our bar of 25%. LAK's and HSE06's were 12% off. In amorphous InGaZnO₄, ZnGa₂O₄ and ZnAl₂O₄, seven separations of O 1s from a metal's line, less the same in that metal's own oxide, were 92% (0.23 eV) off in r²SCAN, which misses that bar, though the sources themselves scatter by 0.1 to 0.3 eV. The shifts of metal–metal bonds in GaSe and InSe had the right sign and were 33% too small, but are too few for a test. No shift at a vacancy or a hydride was checked.", "series": "XPS shifts: added H atoms in amorphous InGaZnO₄ (cooled at 270 K/ps)", "cell": {"name": "cell 4, site 84", "atoms_with_no_defect": "In24 Ga24 Zn24 O96", "side_Å": 12.87, "film's_density_g/cm³": 5.75}, "charge": "−1", "hydrogen_is": "H on metal", "atoms_within_4_Å_of_the_defect_or_described_below,_by_their_numbers_in_this_cell,_xyz_in_Å": "H 168: 0.00 0.00 0.00; Ga 33: -0.31 0.92 -1.22; Zn 51: 1.12 -2.21 0.44; O 94: -2.14 -0.63 -1.34; O 156: -1.71 -1.09 1.66; O 129: 1.88 -1.43 -1.20; O 144: 1.33 1.89 -1.32; O 84: 1.03 -1.34 2.26; Zn 70: 2.66 0.49 -0.86; O 141: -1.32 2.45 -1.17; Ga 31: -3.01 -0.56 0.33; O 93: -0.49 0.36 -3.09; Ga 37: 1.86 0.34 2.55; Ga 34: -0.73 -0.62 3.18; O 90: 0.31 0.94 3.24; O 157: -3.01 1.33 0.83; O 137: 2.97 1.04 1.29; O 103: -0.41 -3.42 0.15; In 1: 1.06 -1.18 -3.24; In 6: -1.76 -2.89 -1.47", "about_this_form": ["This form came from a search for H on metal, which usually isn't the lowest at this charge: in r²SCAN a hydroxyl beside a metal–metal bond is often lower."], "atoms": [{"line": "O 1s of atom 94", "is": "the most changed O within 4 Å", "neighbours_(and_how_many_O_each_metal_has)": "Ga at 1.88 Å (5 O), Ga at 1.92 Å (5 O), In at 2.29 Å (6 O)", "from_the_defect_Å": 2.6, "in_the_perfect_film": "Ga at 1.93 Å (5 O), Ga at 1.99 Å (5 O), Ga at 2.11 Å (5 O), In at 2.44 Å (6 O)", "moved_from_there_Å": 0.16, "initial-state_shift_in_r²SCAN_eV": -0.06, "of_which_the_change_from_the_perfect_film_eV": -0.56, "shift_with_the_hole_eV": {"r²SCAN": 0.01, "LAK": 0.03, "HSE06": 0.02}}, {"line": "Ga 2p of atom 33", "is": "the nearest metal to an H on metal", "neighbours": "O at 1.84, 1.91 and 1.96 Å; H at 1.56 Å; nearest metal Zn at 3.02 Å", "from_the_defect_Å": 1.56, "in_the_perfect_film": "O at 1.84, 1.92, 1.95, 1.95 and 2.11 Å; nearest metal Zn at 2.89 Å", "moved_from_there_Å": 0.22, "initial-state_shift_in_r²SCAN_eV": -0.42, "of_which_the_change_from_the_perfect_film_eV": -0.38, "shift_with_the_hole_eV": {"r²SCAN": -0.57, "LAK": -0.59, "HSE06": -0.64}}], "other_atoms_within_4_Å": {"columns": "the atom (and its neighbours), its distance from the defect in Å, its initial-state shift in r²SCAN, and the change in that from the perfect film, in eV", "rows": ["Zn 51 (4 O) 2.52 0.02 -0.01", "O 156 (InGa2) 2.62 -0.25 -0.23", "O 129 (InZn3, was InGaZn2) 2.66 -0.03 -0.18", "O 144 (InGaZn2) 2.66 -0.78 -0.26", "O 84 (InGa2Zn) 2.82 0.06 -0.02", "Zn 70 (5 O) 2.84 -0.04 0.05", "O 141 (InGa2) 3.02 -0.34 0.02", "Ga 31 (5 O) 3.08 0.02 -0.24", "O 93 (InGa2Zn) 3.15 0.57 -0.15", "Ga 37 (4 O) 3.18 0.14 0.02", "Ga 34 (5 O) 3.32 -0.07 -0.02", "O 90 (InGa2) 3.39 0.02 -0.02", "O 157 (Ga3) 3.40 0.14 -0.20", "O 137 (Ga2Zn) 3.40 0.45 0.01", "O 103 (In2Zn2) 3.45 -0.03 -0.08", "In 1 (6 O) 3.61 0.19 -0.09", "In 6 (6 O) 3.69 0.04 -0.10"]}, "initial-state_shifts_in_r²SCAN_of_the_cell's_96_O": {"mean_change_from_the_perfect_film_of_the_11_within_4_Å_eV": -0.15, "greatest_eV": {"here": 0.7, "at_the_same_sites_in_the_perfect_film": 0.72}, "number_over_+0.8_eV": {"here": 0, "at_the_same_sites_in_the_perfect_film": 0}}, "rough_addition_to_the_shifts_beside_the_defect_if_it_were_alone,_with_no_background_or_free_carriers,_as_a_point_charge_in_the_film's_calculated_static_permittivity_eV": -0.21, "mean_seconds_for_one_hole_on_16_vCPUs,_with_the_last_two_starting_from_r²SCAN's_orbitals": {"the start in PBEsol": 280, "r²SCAN": 472, "LAK": 494, "HSE06": 2728}, "run_times": ["r²SCAN ground state, with core levels and field gradients, in VASP, 2 runs (168 to 169 atoms): 655 to 773 s each on 16 vCPUs (AMD EPYC, Intel Xeon).", "single points with a core hole in r²SCAN, then LAK, then HSE06, in VASP, 2 runs (169 atoms): 3,787 to 4,163 s each on 16 vCPUs (AMD EPYC).", "LAK ground state, with core levels and field gradients, in VASP (169 atoms): 737 s on 16 vCPUs (Intel Xeon).", "HSE06 ground state, with core levels and field gradients, in VASP (169 atoms): 2,715 s on 16 vCPUs (Intel Xeon)."]}